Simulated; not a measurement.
{"formula": "Be2GeSiAs4", "space_group": "I-4", "property": "point defect", "of": {"defect": "Ge vacancy"}, "method": {"name": "r²SCAN supercell at one k-point, searched from several starting structures in PBEsol, corrected for its size, and set against HSE06's band edges", "program": "VASP 6.6.1, with our DFT code for the band edges and the permittivity, and pydefect 0.10.1 for the correction", "known_error": "This sort of defect wasn't checked systematically, but donors' levels deeper than 0.1 eV were 0.4 eV from measured ones on average, and anion vacancies' 0.6 eV; formation energies were 0.5 eV off for Schottky and Frenkel pairs, nearly all in halides, and a like calculation of neutral oxygen vacancies was 0.8 eV off."}, "notes": ["Charges from +2 to −4 were calculated, in a supercell of 48 atoms whose images lie 10.0 Å apart. There, at one mean-value k-point, away from Γ, VASP relaxed 44 defect structures with PBEsol, and then, with r²SCAN, the best at each charge that the defect held. A relaxation stops, often at its first step in the second functional, once it is predicted to gain under 4 meV more in the first or 8 meV in the second, and that gain is counted. One that runs out of steps may have up to 50 meV left. The size correction (after Kumagai and Oba) uses a static permittivity of 11.3 to 11.6 by axis."], "caution": "Some of these results are doubtful; see the notes after them.", "values": {"host_band_gap_eV": 1.26, "stable_charges": [1, 0, -2], "transition_levels": [{"charges": "+1/0", "above_valence_band_eV": 0.37, "below_conduction_band_eV": 0.89}, {"charges": "0/-2", "above_valence_band_eV": 1.12, "below_conduction_band_eV": 0.13}], "formation_energy_with_fermi_level_at_valence_band_top_eV": {"+2": 2.27, "+1": 2.15, "0": 2.51, "-1": 3.78, "-2": 4.76, "-3": 6.08}, "formation_energy_with_fermi_level_in_mid_gap_eV": 2.51, "growth_for_these_energies": {"favours_the_defect": "most", "chemical_potentials_from_elements_at_0_K_eV": {"Ge": -0.26}, "in_equilibrium_with": ["solid BeGeAs₂ from the Materials Project", "solid BeAs₂ (structure by analogy)"]}, "opposite_growth": {"chemical_potentials_from_elements_at_0_K_eV": {"Ge": 0.0}, "in_equilibrium_with": ["elemental Ge"], "adds_to_formation_energy_eV": 0.26}, "unpaired_electrons": {"+1": 1, "0": 0, "-2": null}, "capture_of_a_carrier": {"charge_before": 1, "captures": "electron", "zero_phonon_line_eV": 0.89, "relaxation_energy_eV": 0.38, "mean_phonon_energy_meV": 27, "huang_rhys_factor": 13.8, "classical_barrier_to_nonradiative_capture_eV": 0.17, "emission_peak_if_radiative_eV": 0.51, "emission_width_at_300_K_eV": 0.34}}, "structure": {"cell": {"a": 5.367, "c": 10.745}, "sites": [["Be", "2a", 0, 0, 0], ["Be", "2c", 0, 0.5, 0.25], ["Ge", "2b", 0, 0, 0.5], ["Si", "2d", 0, 0.5, 0.75], ["As", "8g", 0.2274, 0.2441, 0.1273]], "relaxed_in": "r²SCAN", "starting_structure": "a calculated one from the Open Quantum Materials Database"}, "ground_state": {"method": "r²SCAN", "program": "our DFT code", "energy_above_hull_meV_per_atom": 0, "magnetic_order": "none"}, "notes_on_the_results": {"notes": ["Aligned by the mean electrostatic potential, HSE06's valence-band top lies 0.21 eV below r²SCAN's, and its conduction-band bottom 0.17 eV above r²SCAN's, whose gap is 0.87 eV with the supercell's settings. Unless it is said below, a deep level stays put while those edges move, so its depth changes by that edge's shift.", "The level (0/−2) takes more than one electron at once (negative U), and there the charge −1 lies 0.14 eV higher.", "At a charge of −2, with two unpaired electrons and 58% of the atoms' spin on three As, its 4 nearest As (at first 2.43 Å away) move about 0.15 Å inwards. At a charge of 0, one As atom nearby moves 2.2 Å, into the empty site, and then has 3 As at 2.47 to 2.50 Å. At a charge of +1, with one unpaired electron and 47% of the atoms' spin on one Si, one As atom nearby moves 2.2 Å, into the empty site, and then has 3 As at 2.48 Å.", "At a charge of +1 the defect can capture an electron from the conduction-band bottom, which frees 0.89 eV. The atoms then move, by 2.5 amu^½ Å in mass-weighted distance, and give 0.38 eV to phonons, so the emission peaks at 0.51 eV. By the forces that set off that motion, the phonons' mean energy is 27 meV, and so the Huang–Rhys factor is 14. That makes the band 0.24 eV wide at half its height in the cold, and 0.34 eV at 300 K. The two states' parabolas cross 0.17 eV up, which is the classical barrier to capture without light. Any error in HSE06's gap passes into these energies. Stiff modes rule the phonons' mean energy, so the Huang–Rhys factor is a lower bound. In our tests in GaN, this method's emission peaks were 0.15 to 0.9 eV too low.", "At a charge of −2 or above, the vacancy's holes can bond the anions around it in many ways. So further starting structures brought those anions together, or moved one towards the empty site. The most promising new structures, if any, were also relaxed in r²SCAN, and count where it finds them clearly lower. A still lower one isn't ruled out. The spin isn't settled, since with no unpaired electrons the charge of −2 lies only about 0.13 eV higher than with two. That near the conduction-band bottom, and at so high a charge, (0/−2) may not lie in the gap at all, given the error of the correction for the cell's size.", "These numbers aren't settled, and are only for information. With the Fermi level at the valence-band top, the formation energy came out at 8.29 eV at a charge of −4.", "At a charge of −3, where it isn't stable, the last carriers may be the band's own, which only so small a cell holds near the defect. The size correction reaches 2.2 eV, so the energy at a charge of −3 is less sure. The level (0/−2) lies inside r²SCAN's own conduction band, and would leave the gap if it moved with that edge to HSE06's. Each charge's spin was chosen at a k-point that splits degenerate levels, and in PBEsol unless another came close there, so a higher one may be the true one. At a charge of 0 and +1 it has in effect become As on Ge's site beside a vacancy of As. No barrier to that change was calculated, so a plain vacancy may persist, with other levels. Only the nearest neighbours are listed, so longer bonds may be left out.", "The remaining notes are on the crystal's structure and ground state.", "At its size, the gap in r²SCAN is typically 20 to 40% too narrow, by our tests, and can be under half the real one."]}, "run_times": {"this_property": ["Our DFT code, r²SCAN single point (8 atoms, 75 k-points): 5 s on 4 vCPUs (AMD EPYC).", "Our DFT code, HSE06 single point with band energies (8 atoms, 5×5×5 k-mesh, bands at 2 k-points): 59 s on 16 vCPUs (AMD EPYC).", "Our DFT code, r²SCAN single point with band energies (8 atoms, 128 k-points, bands at 4 k-points): 10 s on 4 vCPUs (AMD EPYC).", "Our DFT code, r²SCAN DFPT Γ-point phonons, permittivity and Born charges with their ground state (8 atoms, 128 k-points, 432-point k-mesh for the density and further k-points of its own for the field's response): 75 s on 16 vCPUs (AMD EPYC).", "pydefect, finite-size charge corrections, 40 runs: 2 to 3 s each on 4 vCPUs, summing to 81 s.", "Its runs, timed or not, include those on the perfect crystal, and any on an element, but not those behind its hull of competing phases."]}}